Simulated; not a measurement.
{"formula": "AlCrV2O6", "space_group": "R3", "property": "electric field gradients and quadrupole couplings", "method": {"name": "r²SCAN+U (U = 1 eV on Cr and 1 eV on V)", "program": "dft", "known_error": "In our tests on 74 crystals, none a known magnet or with a U, 83 quadrupole couplings lay typically 10% from the measured ones, but small ones can be far off, and in four salts with nearly degenerate d orbitals Fe's Mössbauer splittings were mostly 1.6 to 3 times too large."}, "notes": ["The gradients are for atoms at rest. Vzz is the tensor's principal value of largest size. A coupling is the size of eQVzz/h, for the isotope's tabulated quadrupole moment Q (Stone, IAEA, INDC(NDS)-0833, 2021). A site's number counts its element's sites in the structure's order.", "The gradients are those of the magnetic state, whose order, uneven filling of the orbitals or slight distortion can give a site a gradient or an asymmetry that the structure's symmetry forbids. Where it makes a site's atoms differ, the largest is given. An NQR line leaves out the hyperfine field of that order, which would split it.", "The remaining notes are on the crystal's structure and ground state.", "In our tests on oxides, the gap in r²SCAN with a U missed measured ones by 0.5 eV on average, and was about as often too wide as too narrow.", "r²SCAN+U can choose the wrong magnetic order, or give one to a crystal that really has none."], "caution": "The crystal's structure or ground state is in some doubt; see the notes after the results.", "structure": {"cell": {"a": 4.967, "c": 13.514}, "sites": [["Al", "3a", 0, 0, 0], ["Cr", "3a", 0, 0, 0.4971], ["V", "3a", 0, 0, 0.2954], ["V", "3a", 0, 0, 0.7969], ["O", "9b", 0.0333, 0.6871, 0.0651], ["O", "9b", 0.0413, 0.3627, 0.5688]], "relaxed_in": "r²SCAN+U (U = 1 eV on Cr and 1 eV on V)", "starting_structure": "a calculated one from the Alexandria database"}, "values": {"sites": {"Al": {"Vzz_1e21_V_per_m2": 0.37, "asymmetry": 0.0, "Vzz_axis": "along c", "isotope": "27Al", "quadrupole_coupling_size_MHz": 1.32, "highest_NQR_line_MHz": 0.397}, "Cr": {"Vzz_1e21_V_per_m2": -0.29, "asymmetry": 0.0, "isotope": "53Cr", "quadrupole_coupling_size_MHz": 1.04, "highest_NQR_line_MHz": 0.522}, "V1": {"Vzz_1e21_V_per_m2": 9.31, "asymmetry": 0.0, "isotope": "51V", "quadrupole_coupling_size_MHz": 11.7, "highest_NQR_line_MHz": 2.51}, "V2": {"Vzz_1e21_V_per_m2": 8.42, "asymmetry": 0.0, "isotope": "51V", "quadrupole_coupling_size_MHz": 10.6, "highest_NQR_line_MHz": 2.27}, "O1": {"Vzz_1e21_V_per_m2": -3.75, "asymmetry": 0.6, "isotope": "17O", "quadrupole_coupling_size_MHz": 2.32, "highest_NQR_line_MHz": 0.657}, "O2": {"Vzz_1e21_V_per_m2": -3.63, "asymmetry": 0.66, "isotope": "17O", "quadrupole_coupling_size_MHz": 2.25, "highest_NQR_line_MHz": 0.629}}}, "ground_state": {"method": "r²SCAN+U", "program": "dft", "energy_above_hull_meV_per_atom": 27, "magnetic_order": "ferrimagnetic"}, "notes_on_the_results": {"notes": ["By Löwdin's projections, Al's p orbital along the axis of Vzz holds 0.45 electrons, and the two across it 0.45 each on average. These counts move charge from anions to cations, so they compare only between sites with like neighbours, and to about 0.03 electron. In our tests an imbalance of under 0.2 electron followed the gradient poorly.", "The remaining notes are on the crystal's structure and ground state.", "The electrons with a U may settle in several states, and this is the lowest that a search found in this cell."]}, "run_times": {"this_property": ["r²SCAN+U single point with electric field gradients (10 atoms, 432 k-points, spin-polarised): 58 s on 4 vCPUs (AMD EPYC).", "r²SCAN+U single point (10 atoms, 432 k-points, spin-polarised): 61 s on 4 vCPUs (AMD EPYC).", "Together these used 7.9 vCPU-minutes."]}}